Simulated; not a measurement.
{"material": "amorphous SrTiO₃ on 4H-SiC", "family": "amorphous insulators on GaN and silicon carbide", "design": {"channel": "4H-SiC", "host": "Sr", "guest": "Ti", "share": 0.5, "nitrogen": 0}, "what": "one periodic stack of amorphous SrTiO₃ and 4H-SiC(0001), with two interfaces", "formula": "Sr19Ti19C120H24O69Si120", "method": "Quenched from the melt with the learned potential PET-MAD, and partly relaxed in r²SCAN with the channel's inner planes held. The barriers use this stack's line-up, HSE06 edges for the channel, and dielectric-dependent PBE0 edges for the vibrating glass. The channel is two mirrored halves, whose backs are capped with hydrogen and face each other across a gap.", "check_against_measurements": {"summary": "Barriers for holes were compared with 18 photoemission values from three groups, mostly of simple oxides on GaN. A change of insulator within one group's values was 0.63 eV off, against 1.03 eV for predicting no change, but among the metal oxides alone it was hardly better than predicting no change. Barriers for electrons failed the same check (1.6 eV off, no better than no change), and oxynitrides, the interface's own dipole and the other properties are unchecked.", "properties": {"barrier for holes": {"bar": "missed, with an error in a change of 0.63 eV, where 0.5 was allowed and predicting no change gives 1.03", "least_change_taken_as_resolved": "0.65 eV"}}, "failed": {"barrier for electrons": "an error in a change of 1.63 eV, against a bar of 0.50 and 1.60 for predicting no change"}}, "known_limit": "Against 12 measured cases on GaN and SiC, ten of this method's conduction edges were within about 0.8 eV, as often high as low. MgO's was about 3 eV too low, and that of an oxide of Al and Ti 1.5 eV too high. So a change in the barrier for electrons between insulators was no better than predicting none.", "caveats": ["By our own rule, a cell is partly crystallised if its cations' strongest Bragg peak is over half a perfect crystal's. Glassy ones have 0.15 to 0.4 of it, and some lie between.", "The hybrid's gaps of these glasses can miss those of real films by about 2 eV either way. Silica's is 9.9 eV against a measured 8.9 (Afanas'ev and Stesmans, 2000), and MgO's barriers on GaN are 2.3 eV for holes and 0.1 for electrons, against a measured 1.2 and 2.8 (Supardan and colleagues, 2019)."], "quench_ps": 13.8, "partly_crystallised": false, "strongest_bragg_peak_of_the_cations": 0.245, "barriers_ev": {"electrons": 0.312, "holes": 2.298}, "r2scan_gap_at_one_k_point_ev": 1.807, "largest_force_left_ev_angstrom": 0.054, "structure_from_learned_potential": {"lattice_angstrom": [[9.228, 5.328, 0.0], [-9.228, 5.328, 0.0], [0.0, 0.0, 46.849]], "sites_fractional": [["Si", 0.9986, 0.4996, 0.5837], ["Si", 0.1671, 0.8365, 0.5853], ["Si", 0.998, 0.0023, 0.5873], ["Si", 0.167, 0.3383, 0.5863], ["Si", 0.3371, 0.6716, 0.5851], ["Si", 0.3258, 0.1736, 0.5858], ["Si", 0.4986, 0.4997, 0.5737], ["Si", 0.6651, 0.8336, 0.5869], ["Si", 0.4997, 0.003, 0.5856], ["Si", 0.6622, 0.3349, 0.5867], ["Si", 0.8345, 0.6642, 0.5857], ["Si", 0.837, 0.1725, 0.5867], ["C", 0.1683, 0.6692, 0.5718], ["C", 0.3317, 0.0048, 0.5726], ["C", 0.161, 0.169, 0.5716], ["C", 0.3333, 0.504, 0.5709], ["C", 0.501, 0.8356, 0.5718], ["C", 0.4974, 0.3319, 0.5703], ["C", 0.6682, 0.668, 0.5716], ["C", 0.8309, 0.0003, 0.5729], ["C", 0.6673, 0.1704, 0.5726], ["C", 0.8311, 0.4985, 0.5716], ["C", 0.9991, 0.8343, 0.5726], ["C", 0.0013, 0.3361, 0.5713], ["Si", 0.1671, 0.6677, 0.5313], ["Si", 0.3325, 0.0007, 0.5319], ["Si", 0.1645, 0.1663, 0.5317], ["Si", 0.3318, 0.5005, 0.5301], ["Si", 0.5006, 0.8344, 0.5316], ["Si", 0.4996, 0.3314, 0.5301], ["Si", 0.6685, 0.6685, 0.5305], ["Si", 0.8329, 0.0006, 0.5323], ["Si", 0.6674, 0.1676, 0.5321], ["Si", 0.8331, 0.4992, 0.5314], ["Si", 0.0003, 0.8339, 0.5319], ["Si", 0.9995, 0.3328, 0.5314], ["C", 0.1667, 0.5, 0.5179], ["C", 0.3333, 0.8333, 0.5179], ["C", 0.1667, 1.0, 0.5179], ["C", 0.3333, 0.3333, 0.5179], ["C", 0.5, 0.6667, 0.5179], ["C", 0.5, 0.1667, 0.5179], ["C", 0.6667, 0.5, 0.5179], ["C", 0.8333, 0.8333, 0.5179], ["C", 0.6667, 1.0, 0.5179], ["C", 0.8333, 0.3333, 0.5179], ["C", 0.0, 0.6667, 0.5179], ["C", 0.0, 0.1667, 0.5179], ["Si", 0.1667, 0.5, 0.4775], ["Si", 0.3333, 0.8333, 0.4775], ["Si", 0.1667, 1.0, 0.4775], ["Si", 0.3333, 0.3333, 0.4775], ["Si", 0.5, 0.6667, 0.4775], ["Si", 0.5, 0.1667, 0.4775], ["Si", 0.6667, 0.5, 0.4775], ["Si", 0.8333, 0.8333, 0.4775], ["Si", 0.6667, 1.0, 0.4775], ["Si", 0.8333, 0.3333, 0.4775], ["Si", 0.0, 0.6667, 0.4775], ["Si", 0.0, 0.1667, 0.4775], ["C", 0.1667, 0.6667, 0.464], ["C", 0.3333, 0.0, 0.464], ["C", 0.1667, 0.1667, 0.464], ["C", 0.3333, 0.5, 0.464], ["C", 0.5, 0.8333, 0.464], ["C", 0.5, 0.3333, 0.464], ["C", 0.6667, 0.6667, 0.464], ["C", 0.8333, 0.0, 0.464], ["C", 0.6667, 0.1667, 0.464], ["C", 0.8333, 0.5, 0.464], ["C", 0.0, 0.8333, 0.464], ["C", 0.0, 0.3333, 0.464], ["Si", 0.1667, 0.6667, 0.4237], ["Si", 0.3333, 0.0, 0.4237], ["Si", 0.1667, 0.1667, 0.4237], ["Si", 0.3333, 0.5, 0.4237], ["Si", 0.5, 0.8333, 0.4237], ["Si", 0.5, 0.3333, 0.4237], ["Si", 0.6667, 0.6667, 0.4237], ["Si", 0.8333, 0.0, 0.4237], ["Si", 0.6667, 0.1667, 0.4237], ["Si", 0.8333, 0.5, 0.4237], ["Si", 0.0, 0.8333, 0.4237], ["Si", 0.0, 0.3333, 0.4237], ["C", 1.0, 0.5, 0.4104], ["C", 0.1667, 0.8333, 0.4104], ["C", 0.0, 0.0, 0.4104], ["C", 0.1667, 0.3333, 0.4104], ["C", 0.3333, 0.6667, 0.4104], ["C", 0.3333, 0.1667, 0.4104], ["C", 0.5, 0.5, 0.4104], ["C", 0.6667, 0.8333, 0.4104], ["C", 0.5, 1.0, 0.4104], ["C", 0.6667, 0.3333, 0.4104], ["C", 0.8333, 0.6667, 0.4104], ["C", 0.8333, 0.1667, 0.4104], ["Si", 1.0, 0.5, 0.37], ["Si", 0.1667, 0.8333, 0.37], ["Si", 0.0, 0.0, 0.37], ["Si", 0.1667, 0.3333, 0.37], ["Si", 0.3333, 0.6667, 0.37], ["Si", 0.3333, 0.1667, 0.37], ["Si", 0.5, 0.5, 0.37], ["Si", 0.6667, 0.8333, 0.37], ["Si", 0.5, 1.0, 0.37], ["Si", 0.6667, 0.3333, 0.37], ["Si", 0.8333, 0.6667, 0.37], ["Si", 0.8333, 0.1667, 0.37], ["C", 0.1667, 0.6667, 0.3565], ["C", 0.3333, 0.0, 0.3565], ["C", 0.1667, 0.1667, 0.3565], ["C", 0.3333, 0.5, 0.3565], ["C", 0.5, 0.8333, 0.3565], ["C", 0.5, 0.3333, 0.3565], ["C", 0.6667, 0.6667, 0.3565], ["C", 0.8333, 0.0, 0.3565], ["C", 0.6667, 0.1667, 0.3565], ["C", 0.8333, 0.5, 0.3565], ["C", 0.0, 0.8333, 0.3565], ["C", 0.0, 0.3333, 0.3565], ["H", 0.1667, 0.6667, 0.3337], ["H", 0.3333, 0.0, 0.3337], ["H", 0.1667, 0.1667, 0.3337], ["H", 0.3333, 0.5, 0.3337], ["H", 0.5, 0.8333, 0.3337], ["H", 0.5, 0.3333, 0.3337], ["H", 0.6667, 0.6667, 0.3337], ["H", 0.8333, 0.0, 0.3337], ["H", 0.6667, 0.1667, 0.3337], ["H", 0.8333, 0.5, 0.3337], ["H", 0.0, 0.8333, 0.3337], ["H", 0.0, 0.3333, 0.3337], ["Si", 0.0006, 0.4973, 0.0009], ["Si", 0.1687, 0.8305, 0.0013], ["Si", 0.9982, 0.9953, 0.9982], ["Si", 0.1675, 0.3287, 0.9994], ["Si", 0.3339, 0.6647, 0.0013], ["Si", 0.3361, 0.1667, 0.9983], ["Si", 0.5085, 0.4961, 0.9993], ["Si", 0.6658, 0.8318, 0.9998], ["Si", 0.502, 0.9988, 0.0004], ["Si", 0.6677, 0.3332, 0.9998], ["Si", 0.8383, 0.6678, 0.0006], ["Si", 0.8349, 0.1668, 0.9991], ["C", 0.1666, 0.6631, 0.0144], ["C", 0.3349, 0.9988, 0.0131], ["C", 0.1655, 0.1627, 0.0124], ["C", 0.3372, 0.4968, 0.012], ["C", 0.5002, 0.8312, 0.0139], ["C", 0.5018, 0.3306, 0.0139], ["C", 0.6702, 0.6671, 0.0133], ["C", 0.8336, 0.9995, 0.0126], ["C", 0.6693, 0.1669, 0.013], ["C", 0.8357, 0.4998, 0.0136], ["C", 0.0027, 0.8332, 0.0135], ["C", 0.0017, 0.3316, 0.0132], ["Si", 0.1665, 0.666, 0.0543], ["Si", 0.3337, 0.0002, 0.0535], ["Si", 0.1662, 0.1658, 0.053], ["Si", 0.3342, 0.499, 0.0533], ["Si", 0.5001, 0.8331, 0.0539], ["Si", 0.5001, 0.3327, 0.0536], ["Si", 0.6672, 0.6668, 0.0536], ["Si", 0.8336, 0.0002, 0.0532], ["Si", 0.6671, 0.1668, 0.0535], ["Si", 0.8336, 0.5001, 0.0538], ["Si", 0.0004, 0.8338, 0.0538], ["Si", 0.0001, 0.3327, 0.0537], ["C", 0.1667, 0.5, 0.0671], ["C", 0.3333, 0.8333, 0.0671], ["C", 0.1667, 1.0, 0.0671], ["C", 0.3333, 0.3333, 0.0671], ["C", 0.5, 0.6667, 0.0671], ["C", 0.5, 0.1667, 0.0671], ["C", 0.6667, 0.5, 0.0671], ["C", 0.8333, 0.8333, 0.0671], ["C", 0.6667, 1.0, 0.0671], ["C", 0.8333, 0.3333, 0.0671], ["C", 0.0, 0.6667, 0.0671], ["C", 0.0, 0.1667, 0.0671], ["Si", 0.1667, 0.5, 0.1075], ["Si", 0.3333, 0.8333, 0.1075], ["Si", 0.1667, 1.0, 0.1075], ["Si", 0.3333, 0.3333, 0.1075], ["Si", 0.5, 0.6667, 0.1075], ["Si", 0.5, 0.1667, 0.1075], ["Si", 0.6667, 0.5, 0.1075], ["Si", 0.8333, 0.8333, 0.1075], ["Si", 0.6667, 1.0, 0.1075], ["Si", 0.8333, 0.3333, 0.1075], ["Si", 0.0, 0.6667, 0.1075], ["Si", 0.0, 0.1667, 0.1075], ["C", 0.1667, 0.6667, 0.121], ["C", 0.3333, 0.0, 0.121], ["C", 0.1667, 0.1667, 0.121], ["C", 0.3333, 0.5, 0.121], ["C", 0.5, 0.8333, 0.121], ["C", 0.5, 0.3333, 0.121], ["C", 0.6667, 0.6667, 0.121], ["C", 0.8333, 0.0, 0.121], ["C", 0.6667, 0.1667, 0.121], ["C", 0.8333, 0.5, 0.121], ["C", 0.0, 0.8333, 0.121], ["C", 0.0, 0.3333, 0.121], ["Si", 0.1667, 0.6667, 0.1612], ["Si", 0.3333, 0.0, 0.1612], ["Si", 0.1667, 0.1667, 0.1612], ["Si", 0.3333, 0.5, 0.1612], ["Si", 0.5, 0.8333, 0.1612], ["Si", 0.5, 0.3333, 0.1612], ["Si", 0.6667, 0.6667, 0.1612], ["Si", 0.8333, 0.0, 0.1612], ["Si", 0.6667, 0.1667, 0.1612], ["Si", 0.8333, 0.5, 0.1612], ["Si", 0.0, 0.8333, 0.1612], ["Si", 0.0, 0.3333, 0.1612], ["C", 1.0, 0.5, 0.1746], ["C", 0.1667, 0.8333, 0.1746], ["C", 0.0, 0.0, 0.1746], ["C", 0.1667, 0.3333, 0.1746], ["C", 0.3333, 0.6667, 0.1746], ["C", 0.3333, 0.1667, 0.1746], ["C", 0.5, 0.5, 0.1746], ["C", 0.6667, 0.8333, 0.1746], ["C", 0.5, 1.0, 0.1746], ["C", 0.6667, 0.3333, 0.1746], ["C", 0.8333, 0.6667, 0.1746], ["C", 0.8333, 0.1667, 0.1746], ["Si", 1.0, 0.5, 0.215], ["Si", 0.1667, 0.8333, 0.215], ["Si", 0.0, 0.0, 0.215], ["Si", 0.1667, 0.3333, 0.215], ["Si", 0.3333, 0.6667, 0.215], ["Si", 0.3333, 0.1667, 0.215], ["Si", 0.5, 0.5, 0.215], ["Si", 0.6667, 0.8333, 0.215], ["Si", 0.5, 1.0, 0.215], ["Si", 0.6667, 0.3333, 0.215], ["Si", 0.8333, 0.6667, 0.215], ["Si", 0.8333, 0.1667, 0.215], ["C", 0.1667, 0.6667, 0.2284], ["C", 0.3333, 0.0, 0.2284], ["C", 0.1667, 0.1667, 0.2284], ["C", 0.3333, 0.5, 0.2284], ["C", 0.5, 0.8333, 0.2284], ["C", 0.5, 0.3333, 0.2284], ["C", 0.6667, 0.6667, 0.2284], ["C", 0.8333, 0.0, 0.2284], ["C", 0.6667, 0.1667, 0.2284], ["C", 0.8333, 0.5, 0.2284], ["C", 0.0, 0.8333, 0.2284], ["C", 0.0, 0.3333, 0.2284], ["H", 0.1667, 0.6667, 0.2513], ["H", 0.3333, 0.0, 0.2513], ["H", 0.1667, 0.1667, 0.2513], ["H", 0.3333, 0.5, 0.2513], ["H", 0.5, 0.8333, 0.2513], ["H", 0.5, 0.3333, 0.2513], ["H", 0.6667, 0.6667, 0.2513], ["H", 0.8333, 0.0, 0.2513], ["H", 0.6667, 0.1667, 0.2513], ["H", 0.8333, 0.5, 0.2513], ["H", 0.0, 0.8333, 0.2513], ["H", 0.0, 0.3333, 0.2513], ["O", 0.1763, 0.7516, 0.9124], ["Sr", 0.8172, 0.4573, 0.658], ["O", 0.4792, 0.5584, 0.7228], ["Ti", 0.5498, 0.1002, 0.8787], ["O", 0.6647, 0.7635, 0.8023], ["O", 0.6317, 0.1018, 0.912], ["O", 0.8431, 0.8178, 0.8452], ["Sr", 0.4174, 0.1141, 0.6506], ["O", 0.0194, 0.9995, 0.6929], ["Ti", 0.0111, 0.3205, 0.942], ["O", 0.3244, 0.7949, 0.7386], ["O", 0.7666, 0.9483, 0.9185], ["O", 0.7648, 0.5759, 0.7954], ["O", 0.4609, 0.8099, 0.9195], ["Sr", 0.5761, 0.5609, 0.6383], ["O", 0.6816, 0.3559, 0.9655], ["O", 0.2492, 0.6565, 0.7938], ["O", 0.5196, 0.911, 0.8643], ["Sr", 0.9973, 0.7315, 0.8716], ["Ti", 0.6928, 0.9061, 0.7795], ["O", 0.1543, 0.3224, 0.9639], ["O", 0.9828, 0.9711, 0.9636], ["O", 0.1633, 0.5014, 0.922], ["Sr", 0.652, 0.7768, 0.7023], ["O", 0.2812, 0.9721, 0.7825], ["O", 0.925, 0.4114, 0.7922], ["Sr", 0.38, 0.3016, 0.848], ["O", 0.1847, 0.3685, 0.6197], ["O", 0.5884, 0.0926, 0.7342], ["Ti", 0.1097, 0.4364, 0.8809], ["O", 0.0048, 0.5117, 0.6192], ["O", 0.7577, 0.8732, 0.7463], ["O", 0.8236, 0.4136, 0.7176], ["O", 0.165, 0.8097, 0.9663], ["O", 0.7231, 0.2051, 0.8567], ["O", 0.5503, 0.2754, 0.88], ["Ti", 0.4325, 0.9471, 0.7145], ["Ti", 0.3449, 0.1749, 0.7828], ["Sr", 0.8427, 0.0334, 0.8726], ["O", 0.9954, 0.6799, 0.7594], ["O", 0.7963, 0.4702, 0.912], ["Ti", 0.3544, 0.8102, 0.8891], ["O", 0.0094, 0.495, 0.9646], ["Sr", 0.9569, 0.1294, 0.7387], ["O", 0.2114, 0.1878, 0.8039], ["O", 0.6364, 0.2128, 0.6765], ["O", 0.4865, 0.2343, 0.8078], ["Sr", 0.0207, 0.9158, 0.7935], ["Ti", 0.1891, 0.0739, 0.7105], ["O", 0.6901, 0.6512, 0.9212], ["Ti", 0.9507, 0.5949, 0.7943], ["Sr", 0.4427, 0.7148, 0.8301], ["O", 0.8462, 0.1796, 0.9635], ["Sr", 0.0583, 0.2029, 0.654], ["O", 0.972, 0.8846, 0.9082], ["O", 0.7334, 0.6333, 0.6777], ["O", 0.1732, 0.3874, 0.7457], ["O", 0.5276, 0.5538, 0.8411], ["Ti", 0.3285, 0.8299, 0.7775], ["O", 0.6539, 0.8094, 0.6212], ["O", 0.7657, 0.5256, 0.8527], ["Sr", 0.0886, 0.5665, 0.7273], ["O", 0.3413, 0.9816, 0.8832], ["Ti", 0.334, 0.3876, 0.7315], ["O", 0.8436, 0.6688, 0.9649], ["Ti", 0.8391, 0.8401, 0.9348], ["O", 0.661, 0.8345, 0.9648], ["O", 0.325, 0.2026, 0.6191], ["O", 0.8543, 0.1862, 0.6209], ["O", 0.5334, 0.4959, 0.965], ["O", 0.3218, 0.664, 0.9662], ["Sr", 0.4327, 0.5748, 0.9306], ["O", 0.6417, 0.3446, 0.6207], ["O", 0.822, 0.6512, 0.62], ["O", 0.3375, 0.1695, 0.9647], ["O", 0.046, 0.7346, 0.8202], ["O", 0.5165, 0.9964, 0.9659], ["Ti", 0.7135, 0.6456, 0.8291], ["O", 0.434, 0.3238, 0.7542], ["Sr", 0.6765, 0.0119, 0.6499], ["Ti", 0.7299, 0.2243, 0.7082], ["O", 0.1577, 0.3459, 0.8545], ["O", 0.5221, 0.9167, 0.7886], ["O", 0.5017, 0.8813, 0.6885], ["O", 0.4975, 0.9986, 0.6198], ["O", 0.1021, 0.6371, 0.6716], ["Ti", 0.712, 0.5123, 0.9423], ["O", 0.1662, 0.8226, 0.6215], ["O", 0.9676, 0.4629, 0.8693], ["O", 0.9913, 0.2541, 0.906], ["O", 0.3026, 0.9958, 0.698], ["O", 0.3315, 0.6683, 0.6205], ["Ti", 0.76, 0.3921, 0.8755], ["O", 0.2707, 0.2658, 0.6984], ["O", 0.8555, 0.1675, 0.6956], ["O", 0.9993, 0.0012, 0.6218], ["Sr", 0.9693, 0.8186, 0.6556], ["Ti", 0.1692, 0.6588, 0.9453], ["Sr", 0.6951, 0.2044, 0.8042], ["O", 0.2746, 0.6336, 0.8717], ["Sr", 0.7022, 0.5364, 0.7438], ["O", 0.847, 0.0796, 0.7893], ["Ti", 0.1667, 0.6583, 0.6362], ["Sr", 0.2133, 0.0013, 0.9303], ["O", 0.1536, 0.0786, 0.7474], ["Ti", 0.6199, 0.9641, 0.9379], ["Sr", 0.1198, 0.3706, 0.8013]]}, "structure_after_r2scan": {"lattice_angstrom": [[9.228, 5.328, 0.0], [-9.228, 5.328, 0.0], [0.0, 0.0, 46.849]], "sites_fractional": [["Si", 0.9987, 0.4989, 0.5835], ["Si", 0.1671, 0.8356, 0.5852], ["Si", 0.9976, 0.0012, 0.5871], ["Si", 0.1673, 0.3377, 0.586], ["Si", 0.3373, 0.6708, 0.5848], ["Si", 0.3254, 0.1723, 0.5859], ["Si", 0.498, 0.4989, 0.5742], ["Si", 0.665, 0.8322, 0.5866], ["Si", 0.5003, 0.002, 0.5856], ["Si", 0.6624, 0.3339, 0.5865], ["Si", 0.8348, 0.6633, 0.5855], ["Si", 0.8372, 0.1719, 0.5867], ["C", 0.168, 0.6685, 0.5717], ["C", 0.3322, 0.004, 0.5728], ["C", 0.161, 0.168, 0.5716], ["C", 0.3333, 0.5035, 0.5707], ["C", 0.5011, 0.8351, 0.5718], ["C", 0.4972, 0.3316, 0.5705], ["C", 0.668, 0.6669, 0.5715], ["C", 0.831, 0.9998, 0.5729], ["C", 0.6673, 0.1695, 0.5726], ["C", 0.8314, 0.4977, 0.5715], ["C", 0.9994, 0.8339, 0.5727], ["C", 0.0012, 0.3355, 0.5712], ["Si", 0.1672, 0.6676, 0.5313], ["Si", 0.3325, 0.0005, 0.532], ["Si", 0.1644, 0.166, 0.5318], ["Si", 0.332, 0.5004, 0.53], ["Si", 0.5006, 0.8343, 0.5316], ["Si", 0.4995, 0.3315, 0.5301], ["Si", 0.6681, 0.6678, 0.5304], ["Si", 0.8328, 0.0005, 0.5323], ["Si", 0.6675, 0.1674, 0.5321], ["Si", 0.8331, 0.4989, 0.5314], ["Si", 0.0004, 0.8337, 0.5319], ["Si", 0.9995, 0.3325, 0.5314], ["C", 0.1667, 0.5, 0.5179], ["C", 0.3333, 0.8333, 0.5179], ["C", 0.1667, 1.0, 0.5179], ["C", 0.3333, 0.3333, 0.5179], ["C", 0.5, 0.6667, 0.5179], ["C", 0.5, 0.1667, 0.5179], ["C", 0.6667, 0.5, 0.5179], ["C", 0.8333, 0.8333, 0.5179], ["C", 0.6667, 1.0, 0.5179], ["C", 0.8333, 0.3333, 0.5179], ["C", 0.0, 0.6667, 0.5179], ["C", 0.0, 0.1667, 0.5179], ["Si", 0.1667, 0.5, 0.4775], ["Si", 0.3333, 0.8333, 0.4775], ["Si", 0.1667, 1.0, 0.4775], ["Si", 0.3333, 0.3333, 0.4775], ["Si", 0.5, 0.6667, 0.4775], ["Si", 0.5, 0.1667, 0.4775], ["Si", 0.6667, 0.5, 0.4775], ["Si", 0.8333, 0.8333, 0.4775], ["Si", 0.6667, 1.0, 0.4775], ["Si", 0.8333, 0.3333, 0.4775], ["Si", 0.0, 0.6667, 0.4775], ["Si", 0.0, 0.1667, 0.4775], ["C", 0.1667, 0.6667, 0.464], ["C", 0.3333, 0.0, 0.464], ["C", 0.1667, 0.1667, 0.464], ["C", 0.3333, 0.5, 0.464], ["C", 0.5, 0.8333, 0.464], ["C", 0.5, 0.3333, 0.464], ["C", 0.6667, 0.6667, 0.464], ["C", 0.8333, 0.0, 0.464], ["C", 0.6667, 0.1667, 0.464], ["C", 0.8333, 0.5, 0.464], ["C", 0.0, 0.8333, 0.464], ["C", 0.0, 0.3333, 0.464], ["Si", 0.1667, 0.6667, 0.4237], ["Si", 0.3333, 0.0, 0.4237], ["Si", 0.1667, 0.1667, 0.4237], ["Si", 0.3333, 0.5, 0.4237], ["Si", 0.5, 0.8333, 0.4237], ["Si", 0.5, 0.3333, 0.4237], ["Si", 0.6667, 0.6667, 0.4237], ["Si", 0.8333, 0.0, 0.4237], ["Si", 0.6667, 0.1667, 0.4237], ["Si", 0.8333, 0.5, 0.4237], ["Si", 0.0, 0.8333, 0.4237], ["Si", 0.0, 0.3333, 0.4237], ["C", 1.0, 0.5, 0.4104], ["C", 0.1667, 0.8333, 0.4104], ["C", 0.0, 0.0, 0.4104], ["C", 0.1667, 0.3333, 0.4104], ["C", 0.3333, 0.6667, 0.4104], ["C", 0.3333, 0.1667, 0.4104], ["C", 0.5, 0.5, 0.4104], ["C", 0.6667, 0.8333, 0.4104], ["C", 0.5, 1.0, 0.4104], ["C", 0.6667, 0.3333, 0.4104], ["C", 0.8333, 0.6667, 0.4104], ["C", 0.8333, 0.1667, 0.4104], ["Si", 1.0, 0.5, 0.37], ["Si", 0.1667, 0.8333, 0.37], ["Si", 0.0, 0.0, 0.37], ["Si", 0.1667, 0.3333, 0.37], ["Si", 0.3333, 0.6667, 0.37], ["Si", 0.3333, 0.1667, 0.37], ["Si", 0.5, 0.5, 0.37], ["Si", 0.6667, 0.8333, 0.37], ["Si", 0.5, 1.0, 0.37], ["Si", 0.6667, 0.3333, 0.37], ["Si", 0.8333, 0.6667, 0.37], ["Si", 0.8333, 0.1667, 0.37], ["C", 0.1667, 0.6667, 0.3565], ["C", 0.3333, 0.0, 0.3565], ["C", 0.1667, 0.1667, 0.3565], ["C", 0.3333, 0.5, 0.3565], ["C", 0.5, 0.8333, 0.3565], ["C", 0.5, 0.3333, 0.3565], ["C", 0.6667, 0.6667, 0.3565], ["C", 0.8333, 0.0, 0.3565], ["C", 0.6667, 0.1667, 0.3565], ["C", 0.8333, 0.5, 0.3565], ["C", 0.0, 0.8333, 0.3565], ["C", 0.0, 0.3333, 0.3565], ["H", 0.1667, 0.6667, 0.3337], ["H", 0.3333, 0.0, 0.3337], ["H", 0.1667, 0.1667, 0.3337], ["H", 0.3333, 0.5, 0.3337], ["H", 0.5, 0.8333, 0.3337], ["H", 0.5, 0.3333, 0.3337], ["H", 0.6667, 0.6667, 0.3337], ["H", 0.8333, 0.0, 0.3337], ["H", 0.6667, 0.1667, 0.3337], ["H", 0.8333, 0.5, 0.3337], ["H", 0.0, 0.8333, 0.3337], ["H", 0.0, 0.3333, 0.3337], ["Si", 0.9996, 0.4975, 0.0013], ["Si", 0.1676, 0.8306, 0.0015], ["Si", 0.9969, 0.995, 0.9984], ["Si", 0.1663, 0.3286, 0.9998], ["Si", 0.3327, 0.6655, 0.0014], ["Si", 0.3346, 0.1664, 0.9985], ["Si", 0.5061, 0.4961, 0.9993], ["Si", 0.6648, 0.8327, 0.9997], ["Si", 0.5006, 0.9992, 0.0009], ["Si", 0.6667, 0.3338, 0.9999], ["Si", 0.8367, 0.6675, 0.0008], ["Si", 0.8337, 0.1669, 0.9994], ["C", 0.1657, 0.6633, 0.0145], ["C", 0.3338, 0.9989, 0.0133], ["C", 0.1645, 0.1626, 0.0125], ["C", 0.3359, 0.4973, 0.0119], ["C", 0.4994, 0.8314, 0.0139], ["C", 0.5005, 0.3308, 0.0138], ["C", 0.6686, 0.6672, 0.013], ["C", 0.8327, 0.9995, 0.0126], ["C", 0.6683, 0.1675, 0.013], ["C", 0.8349, 0.5, 0.0136], ["C", 0.0015, 0.833, 0.0135], ["C", 0.0007, 0.3318, 0.0134], ["Si", 0.1663, 0.666, 0.0543], ["Si", 0.3334, 0.0001, 0.0535], ["Si", 0.1659, 0.1656, 0.0531], ["Si", 0.334, 0.499, 0.0533], ["Si", 0.5, 0.8329, 0.0539], ["Si", 0.4999, 0.3327, 0.0536], ["Si", 0.6669, 0.6668, 0.0535], ["Si", 0.8334, 0.0001, 0.0532], ["Si", 0.667, 0.1671, 0.0535], ["Si", 0.8335, 0.5001, 0.0539], ["Si", 0.0002, 0.8336, 0.0538], ["Si", 0.9999, 0.3327, 0.0538], ["C", 0.1667, 0.5, 0.0671], ["C", 0.3333, 0.8333, 0.0671], ["C", 0.1667, 1.0, 0.0671], ["C", 0.3333, 0.3333, 0.0671], ["C", 0.5, 0.6667, 0.0671], ["C", 0.5, 0.1667, 0.0671], ["C", 0.6667, 0.5, 0.0671], ["C", 0.8333, 0.8333, 0.0671], ["C", 0.6667, 1.0, 0.0671], ["C", 0.8333, 0.3333, 0.0671], ["C", 0.0, 0.6667, 0.0671], ["C", 0.0, 0.1667, 0.0671], ["Si", 0.1667, 0.5, 0.1075], ["Si", 0.3333, 0.8333, 0.1075], ["Si", 0.1667, 1.0, 0.1075], ["Si", 0.3333, 0.3333, 0.1075], ["Si", 0.5, 0.6667, 0.1075], ["Si", 0.5, 0.1667, 0.1075], ["Si", 0.6667, 0.5, 0.1075], ["Si", 0.8333, 0.8333, 0.1075], ["Si", 0.6667, 1.0, 0.1075], ["Si", 0.8333, 0.3333, 0.1075], ["Si", 0.0, 0.6667, 0.1075], ["Si", 0.0, 0.1667, 0.1075], ["C", 0.1667, 0.6667, 0.121], ["C", 0.3333, 0.0, 0.121], ["C", 0.1667, 0.1667, 0.121], ["C", 0.3333, 0.5, 0.121], ["C", 0.5, 0.8333, 0.121], ["C", 0.5, 0.3333, 0.121], ["C", 0.6667, 0.6667, 0.121], ["C", 0.8333, 0.0, 0.121], ["C", 0.6667, 0.1667, 0.121], ["C", 0.8333, 0.5, 0.121], ["C", 0.0, 0.8333, 0.121], ["C", 0.0, 0.3333, 0.121], ["Si", 0.1667, 0.6667, 0.1612], ["Si", 0.3333, 0.0, 0.1612], ["Si", 0.1667, 0.1667, 0.1612], ["Si", 0.3333, 0.5, 0.1612], ["Si", 0.5, 0.8333, 0.1612], ["Si", 0.5, 0.3333, 0.1612], ["Si", 0.6667, 0.6667, 0.1612], ["Si", 0.8333, 0.0, 0.1612], ["Si", 0.6667, 0.1667, 0.1612], ["Si", 0.8333, 0.5, 0.1612], ["Si", 0.0, 0.8333, 0.1612], ["Si", 0.0, 0.3333, 0.1612], ["C", 1.0, 0.5, 0.1746], ["C", 0.1667, 0.8333, 0.1746], ["C", 0.0, 0.0, 0.1746], ["C", 0.1667, 0.3333, 0.1746], ["C", 0.3333, 0.6667, 0.1746], ["C", 0.3333, 0.1667, 0.1746], ["C", 0.5, 0.5, 0.1746], ["C", 0.6667, 0.8333, 0.1746], ["C", 0.5, 1.0, 0.1746], ["C", 0.6667, 0.3333, 0.1746], ["C", 0.8333, 0.6667, 0.1746], ["C", 0.8333, 0.1667, 0.1746], ["Si", 1.0, 0.5, 0.215], ["Si", 0.1667, 0.8333, 0.215], ["Si", 0.0, 0.0, 0.215], ["Si", 0.1667, 0.3333, 0.215], ["Si", 0.3333, 0.6667, 0.215], ["Si", 0.3333, 0.1667, 0.215], ["Si", 0.5, 0.5, 0.215], ["Si", 0.6667, 0.8333, 0.215], ["Si", 0.5, 1.0, 0.215], ["Si", 0.6667, 0.3333, 0.215], ["Si", 0.8333, 0.6667, 0.215], ["Si", 0.8333, 0.1667, 0.215], ["C", 0.1667, 0.6667, 0.2284], ["C", 0.3333, 0.0, 0.2284], ["C", 0.1667, 0.1667, 0.2284], ["C", 0.3333, 0.5, 0.2284], ["C", 0.5, 0.8333, 0.2284], ["C", 0.5, 0.3333, 0.2284], ["C", 0.6667, 0.6667, 0.2284], ["C", 0.8333, 0.0, 0.2284], ["C", 0.6667, 0.1667, 0.2284], ["C", 0.8333, 0.5, 0.2284], ["C", 0.0, 0.8333, 0.2284], ["C", 0.0, 0.3333, 0.2284], ["H", 0.1667, 0.6667, 0.2513], ["H", 0.3333, 0.0, 0.2513], ["H", 0.1667, 0.1667, 0.2513], ["H", 0.3333, 0.5, 0.2513], ["H", 0.5, 0.8333, 0.2513], ["H", 0.5, 0.3333, 0.2513], ["H", 0.6667, 0.6667, 0.2513], ["H", 0.8333, 0.0, 0.2513], ["H", 0.6667, 0.1667, 0.2513], ["H", 0.8333, 0.5, 0.2513], ["H", 0.0, 0.8333, 0.2513], ["H", 0.0, 0.3333, 0.2513], ["O", 0.1673, 0.7497, 0.9124], ["Sr", 0.8201, 0.4523, 0.657], ["O", 0.4816, 0.5539, 0.7237], ["Ti", 0.5453, 0.1006, 0.8795], ["O", 0.6665, 0.7689, 0.8025], ["O", 0.629, 0.113, 0.9133], ["O", 0.8447, 0.8173, 0.8448], ["Sr", 0.4233, 0.1165, 0.6501], ["O", 0.0247, 0.9952, 0.6927], ["Ti", 0.0103, 0.3226, 0.9429], ["O", 0.3259, 0.7924, 0.7386], ["O", 0.7608, 0.9538, 0.918], ["O", 0.7674, 0.5834, 0.7945], ["O", 0.456, 0.8184, 0.9195], ["Sr", 0.5798, 0.5596, 0.6377], ["O", 0.6818, 0.3598, 0.9655], ["O", 0.2479, 0.6529, 0.7942], ["O", 0.5074, 0.9147, 0.8638], ["Sr", 0.9876, 0.7269, 0.873], ["Ti", 0.6907, 0.9061, 0.7788], ["O", 0.1529, 0.3231, 0.9642], ["O", 0.9797, 0.9718, 0.9636], ["O", 0.1628, 0.5041, 0.9223], ["Sr", 0.6538, 0.7704, 0.7025], ["O", 0.276, 0.9656, 0.7837], ["O", 0.919, 0.4061, 0.7948], ["Sr", 0.3777, 0.3015, 0.8474], ["O", 0.1858, 0.3685, 0.6194], ["O", 0.5945, 0.0834, 0.7334], ["Ti", 0.1081, 0.4376, 0.8817], ["O", 0.0058, 0.5112, 0.6191], ["O", 0.76, 0.8705, 0.7464], ["O", 0.8277, 0.407, 0.7184], ["O", 0.1627, 0.8099, 0.9665], ["O", 0.7208, 0.2058, 0.8578], ["O", 0.546, 0.2773, 0.879], ["Ti", 0.4361, 0.9413, 0.7138], ["Ti", 0.3399, 0.1681, 0.783], ["Sr", 0.8708, 0.0395, 0.8742], ["O", 0.0022, 0.6737, 0.7603], ["O", 0.788, 0.4761, 0.9114], ["Ti", 0.346, 0.8126, 0.8893], ["O", 0.0079, 0.495, 0.9649], ["Sr", 0.9601, 0.124, 0.7384], ["O", 0.2074, 0.1831, 0.8041], ["O", 0.6419, 0.2095, 0.6763], ["O", 0.4822, 0.2292, 0.8079], ["Sr", 0.0153, 0.9091, 0.7941], ["Ti", 0.1941, 0.0709, 0.7102], ["O", 0.6886, 0.66, 0.9216], ["Ti", 0.9498, 0.5916, 0.7954], ["Sr", 0.4426, 0.7182, 0.8306], ["O", 0.844, 0.1803, 0.9637], ["Sr", 0.0627, 0.2003, 0.653], ["O", 0.9658, 0.8955, 0.9071], ["O", 0.7357, 0.6281, 0.6779], ["O", 0.1742, 0.3822, 0.7462], ["O", 0.5259, 0.5545, 0.8403], ["Ti", 0.3243, 0.8248, 0.7776], ["O", 0.6546, 0.8068, 0.6209], ["O", 0.7633, 0.5226, 0.8512], ["Sr", 0.0924, 0.5624, 0.7272], ["O", 0.3361, 0.9864, 0.8848], ["Ti", 0.3353, 0.3827, 0.732], ["O", 0.8405, 0.6682, 0.965], ["Ti", 0.8321, 0.8457, 0.9349], ["O", 0.6597, 0.8379, 0.9645], ["O", 0.3228, 0.1983, 0.6194], ["O", 0.8542, 0.1853, 0.621], ["O", 0.5295, 0.4967, 0.9646], ["O", 0.3195, 0.6652, 0.9663], ["Sr", 0.4341, 0.5859, 0.9308], ["O", 0.6407, 0.3419, 0.6206], ["O", 0.8223, 0.6486, 0.6197], ["O", 0.3355, 0.1686, 0.9648], ["O", 0.0442, 0.7304, 0.8213], ["O", 0.5131, 0.9978, 0.9663], ["Ti", 0.7126, 0.6457, 0.8287], ["O", 0.4341, 0.3184, 0.7547], ["Sr", 0.678, 0.0066, 0.6492], ["Ti", 0.7351, 0.219, 0.7079], ["O", 0.1512, 0.3387, 0.8557], ["O", 0.5181, 0.9135, 0.7884], ["O", 0.5026, 0.872, 0.6881], ["O", 0.4989, 0.9969, 0.6199], ["O", 0.1068, 0.6335, 0.6716], ["Ti", 0.7051, 0.514, 0.943], ["O", 0.1661, 0.8207, 0.6214], ["O", 0.9644, 0.463, 0.8707], ["O", 0.994, 0.2574, 0.9068], ["O", 0.3108, 0.9966, 0.6976], ["O", 0.3332, 0.6675, 0.6203], ["Ti", 0.7544, 0.3911, 0.8755], ["O", 0.2744, 0.2631, 0.6988], ["O", 0.8606, 0.163, 0.6953], ["O", 0.9973, 0.9985, 0.6218], ["Sr", 0.9717, 0.8158, 0.6548], ["Ti", 0.166, 0.6593, 0.9455], ["Sr", 0.6909, 0.1978, 0.806], ["O", 0.2721, 0.6338, 0.872], ["Sr", 0.7049, 0.529, 0.7433], ["O", 0.8449, 0.0788, 0.7886], ["Ti", 0.1691, 0.6573, 0.6359], ["Sr", 0.2046, 0.9996, 0.9313], ["O", 0.1572, 0.0743, 0.7472], ["Ti", 0.6174, 0.9731, 0.9381], ["Sr", 0.1159, 0.3668, 0.8019]]}, "definitions": "The barrier for holes is the channel's valence edge less the insulator's, and that for electrons is the insulator's conduction edge less the channel's. By our own rule, the glass's valence edge passes over one filled level for every 20 anions, which in oxides usually puts it 0.2 to 0.7 eV under the highest, and with nitrogen can put it further. Its conduction edge passes over up to as many empty levels that are spread over fewer than ten atoms.", "run_times": ["r²SCAN and HSE06 on the channel's crystal (8 atoms): 8 s on 16 vCPUs (Intel Xeon).", "melt, quench and vibrations of the glass with PET-MAD, 6 runs (105 atoms): 3,037 to 3,179 s each on 4 vCPUs (AMD EPYC).", "r²SCAN relaxation of the glass in the DFT code, 6 runs (105 atoms): 158 to 1,038 s each on 16 vCPUs (AMD EPYC, Intel Xeon).", "levels of the glass in the DFT code, once with HSE06 and twice with dielectric-dependent PBE0, 6 runs (105 atoms): 430 to 1,844 s each on 16 vCPUs (AMD EPYC, Intel Xeon).", "melt and quench of the insulator on the channel with PET-MAD, 10 runs (275 atoms): 987 to 1,497 s each on 16 vCPUs (AMD EPYC).", "r²SCAN relaxation of the stack in the DFT code, 10 runs (371 atoms): 227 to 561 s each on 16 vCPUs (AMD EPYC, Intel Xeon)."]}